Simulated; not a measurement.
{"formula": "HfTi2Pd4Sb4", "space_group": "I-42m", "property": "surface energy and band edges", "of": {"face": "(1 0 1)", "terminations": ["Sb, with Pd at 0.71 Å beneath it as cut", "Pd, with TiSb at 0.65 Å beneath it as cut"]}, "method": {"name": "r²SCAN on a slab, with HSE06 for the band edges that are marked so", "program": "dft", "known_error": "In our tests on ten faces, ionisation energies were on average 0.4 eV off in HSE06 and 0.8 in r²SCAN, and up to 1.1 and 1.7 too low (MgO), and seven faces' affinities 0.3 and 0.4 eV off on average, and up to 0.9 and 1.2; the surface energy is untested."}, "notes": ["The band edges given are the crystal's own.", "The surface stress is rough: in our test on one face of a metal, it went from 0.8 to 1.9 N/m with the mesh and the thickness.", "The cut breaks 9.3 Pd–Sb (2.64 to 2.73 Å), 7.0 Ti–Sb (3.07 to 3.12 Å), 4.7 Ti–Pd (2.64 Å) and 2.3 Hf–Sb (3.12 Å) bonds per nm², for the two new faces together.", "The slab's two sides differ, so its energy and stress are their means, and any pair of numbers is in the order of the terminations.", "The slab is bare and stoichiometric. A learned potential (PET-OMat) chose its cut and starting positions, from which r²SCAN relaxed it, with its middle held. A reconstruction may have been missed.", "The values leave out spin–orbit coupling."], "caution": "Some of these results are doubtful; see the notes after them.", "structure": {"cell": {"a": 6.233, "c": 12.271}, "sites": [["Hf", "2a", 0, 0, 0], ["Ti", "4d", 0, 0.5, 0.25], ["Pd", "8i", 0.2405, 0.2405, 0.1317], ["Sb", "4c", 0, 0.5, 0], ["Sb", "4e", 0, 0, 0.2608]], "relaxed_in": "r²SCAN", "starting_structure": "a calculated one from the Open Quantum Materials Database", "slab": {"atoms": 33, "thickness_A": 16.7, "surface_cell": {"a": 6.23, "b": 7.55, "gamma": 114.4}}}, "values": {"mean_surface_energy_J_per_m2": 1.3, "ionisation_energy_eV": [4.93, 4.43], "electron_affinity_eV": [4.16, 3.66], "ionisation_energy_hse06_eV": [5.0, 4.53], "electron_affinity_hse06_eV": [4.03, 3.56], "work_function_eV": [4.64, 4.14], "mean_tensile_surface_stress_averaged_over_directions_N_per_m": 1.3, "outer_atoms_move_out_from_slab_middle_A": [{"Sb": -0.18}, {"Pd": -0.11}]}, "ground_state": {"method": "r²SCAN", "program": "dft", "energy_above_hull_meV_per_atom": 5, "magnetic_order": "none"}, "notes_on_the_results": {"notes": ["The slab has no gap, because its faces have states of their own or charge passes between them. Moments or a larger reconstruction could open a gap and lower the energy.", "HSE06 was run on a mesh that is coarse for a slab with no gap, so its band edges are less sure.", "Another cut of this face gives 1.29 J/m², as the mean of its two sides.", "Another cut of this face gives 1.31 J/m².", "The remaining notes are on the crystal's structure and ground state.", "Without spin–orbit coupling, a narrow gap in r²SCAN of a compound of Sb, Te, Hg or Tl can be too wide as well as too narrow."]}, "run_times": {"this_property": ["The learned potential PET-OMat, first guess at the structure, which DFT may not use (11 atoms): 7 s on 4 vCPUs (AMD EPYC).", "The learned potential PET-OMat, screening and relaxations of candidate slabs, 4 runs (at most 128 atoms): from 51 s (1 face) to 5.5 min (12 faces) on 16 vCPUs (AMD EPYC), summing to 8.7 min.", "r²SCAN single point, 38 runs: from 25 s (22 atoms, 12 k-points, cell with vacuum) to 27 min (110 atoms, 32 k-points, cell with vacuum) on 16 vCPUs, summing to 2.6 h.", "r²SCAN single point, 4 runs: from 52 s (11 atoms, 150 k-points) to 2.0 min (33 atoms, 9 k-points, cell with vacuum) on 4 vCPUs (Intel Xeon), summing to 5.2 min.", "r²SCAN relaxation in a fixed cell, 18 runs (cell with vacuum): from 37 s (33 atoms, 25 k-points, 5 steps) to 18 min (110 atoms, 15 k-points, 6 steps) on 16 vCPUs, summing to 75 min.", "HSE06 single point with band energies (11 atoms, 75 k-points, bands at 4 k-points): 75 s on 16 vCPUs (Intel Xeon).", "r²SCAN single point with band energies (11 atoms, 75 k-points, bands at 1 k-point): 16 s on 4 vCPUs (Intel Xeon).", "r²SCAN single point with band energies, 2 runs (66 atoms, cell with vacuum): 3.7 min (36 k-points, bands at 14 k-points) and 9.2 min (40 k-points, bands at 17 k-points) on 16 vCPUs.", "HSE06 single point, 6 runs (cell with vacuum): from 4.0 min (44 atoms, 6 k-points) to 25 min (66 atoms, 6 k-points) on 16 vCPUs, summing to 68 min.", "Together these used 86 vCPU-hours.", "These runs were for 7 cuts of its faces together."]}}